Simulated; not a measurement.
{"formula": "TaO2F", "space_group": "Imma", "property": "infrared spectrum", "method": {"name": "r²SCAN, from the harmonic vibrations at Γ and the Born charges", "program": "dft", "known_error": "In our tests of r²SCAN on 200 measured infrared and Raman lines of 41 crystals, half of the frequencies were within 1.6% and nine in ten within 7%, soft ones worst, but no intensity was compared with a measurement."}, "notes": ["Only a few kinds of bond are examined in naming a mode's motion, so it may also stretch others.", "The lines are at their harmonic, transverse frequencies, and a negative one is imaginary. Stability away from Γ wasn't calculated. Intensities are areas, averaged over directions and for a mole of the formula as it's written. A relative one has the largest as 100, and is null where symmetry forbids the line. Brackets give the direction of the field that is absorbed. Only the main shares of the kinetic energy are given.", "The values leave out spin–orbit coupling.", "The remaining notes are on the crystal's structure and ground state.", "In a wide-gap oxide of Ti, V, Nb, Ta, Mo or W, the gap in r²SCAN is typically 0 to 15% below the measured edge of absorption, by our tests.", "With spin–orbit coupling a gap in r²SCAN is usually too narrow, so it needn't be nearer the real one than the gap without."], "caution": "Some of these results are doubtful; see the notes after them.", "values": {"infrared_active_lines": 15, "strongest_line_cm-1": 547, "its_intensity_km_per_mol": 2170, "total_intensity_km_per_mol": 8124, "highest_polar_longitudinal_frequency_cm-1": 1081, "lines": [{"frequency_cm-1": -28, "symmetry": "B2u (∥ b)", "relative_intensity": 0, "raman_active": false, "kinetic_energy": "O 67%, F 33%"}, {"frequency_cm-1": -27, "symmetry": "B3u (∥ a)", "relative_intensity": 0, "raman_active": false, "kinetic_energy": "F 51%, O 48%"}, {"frequency_cm-1": -15, "symmetry": "Au", "relative_intensity": null, "raman_active": false, "kinetic_energy": "O 72%, F 28%"}, {"frequency_cm-1": 135, "symmetry": "B1u (∥ c)", "relative_intensity": 11, "raman_active": false, "kinetic_energy": "O 77%, F 18%"}, {"frequency_cm-1": 137, "symmetry": "B3u (∥ a)", "relative_intensity": 38, "raman_active": false, "kinetic_energy": "O 59%, F 21%, Ta 20%"}, {"frequency_cm-1": 141, "symmetry": "B2u (∥ b)", "relative_intensity": 69, "raman_active": false, "kinetic_energy": "O 45%, F 34%, Ta 21%"}, {"frequency_cm-1": 161, "symmetry": "B3u (∥ a)", "relative_intensity": 0, "raman_active": false, "kinetic_energy": "O 65%, F 35%"}, {"frequency_cm-1": 200, "symmetry": "B1u (∥ c)", "relative_intensity": 13, "raman_active": false, "kinetic_energy": "F 71%, O 16%"}, {"frequency_cm-1": 221, "symmetry": "Au", "relative_intensity": null, "raman_active": false, "kinetic_energy": "F 64%, O 36%"}, {"frequency_cm-1": 265, "symmetry": "Ag", "relative_intensity": null, "raman_active": true, "kinetic_energy": "Ta 100%"}, {"frequency_cm-1": 275, "symmetry": "B2g", "relative_intensity": null, "raman_active": true, "kinetic_energy": "Ta 100%"}, {"frequency_cm-1": 299, "symmetry": "B3g", "relative_intensity": null, "raman_active": true, "kinetic_energy": "Ta 100%"}, {"frequency_cm-1": 340, "symmetry": "B1u (∥ c)", "relative_intensity": 3, "raman_active": false, "kinetic_energy": "O 77%, F 21%"}, {"frequency_cm-1": 381, "symmetry": "B2u (∥ b)", "relative_intensity": 9, "raman_active": false, "kinetic_energy": "O 79%, F 20%"}, {"frequency_cm-1": 396, "symmetry": "Au", "relative_intensity": null, "raman_active": false, "kinetic_energy": "O 92%"}, {"frequency_cm-1": 430, "symmetry": "B3u (∥ a)", "relative_intensity": 6, "raman_active": false, "kinetic_energy": "F 83%, O 17%"}, {"frequency_cm-1": 442, "symmetry": "B1u (∥ c)", "relative_intensity": 11, "raman_active": false, "kinetic_energy": "F 78%, O 21%"}, {"frequency_cm-1": 547, "symmetry": "B2u (∥ b)", "relative_intensity": 100, "raman_active": false, "kinetic_energy": "O 96%", "motion": "stretches Ta–O"}, {"frequency_cm-1": 680, "symmetry": "B3u (∥ a)", "relative_intensity": 73, "raman_active": false, "kinetic_energy": "O 96%", "motion": "stretches Ta–O"}, {"frequency_cm-1": 688, "symmetry": "B1u (∥ c)", "relative_intensity": 34, "raman_active": false, "kinetic_energy": "O 98%", "motion": "stretches Ta–O"}, {"frequency_cm-1": 1050, "symmetry": "B1u (∥ c)", "relative_intensity": 7, "raman_active": false, "kinetic_energy": "O 96%", "motion": "stretches Ta–O"}]}, "structure": {"cell": {"a": 5.615, "b": 7.666, "c": 5.637}, "sites": [["Ta", "4e", 0, 0.25, 0.0288], ["O", "4a", 0, 0, 0], ["O", "4c", 0.25, 0.25, 0.25], ["F", "4d", 0.25, 0.25, 0.75]], "relaxed_in": "r²SCAN", "starting_structure": "a calculated one from the Open Quantum Materials Database"}, "ground_state": {"method": "r²SCAN", "program": "dft", "energy_above_hull_meV_per_atom": 38, "magnetic_order": "none"}, "notes_on_the_results": {"notes": ["By symmetry, the optical modes are Ag + B2g + B3g, seen in Raman spectra alone; 6B1u + 4B2u + 5B3u, seen in infrared spectra alone; and 3Au, seen in neither.", "The Born charges, as means over directions and each element's atoms, are 7.81 for Ta, −3.08 for O and −1.64 for F. A line's dipole needn't follow from the mean Born charges, since their principal values run from 6.42 to 9.42 for Ta, from −7.45 to −0.87 for O and from −3.30 to −0.70 for F.", "The lowest vibration at Γ, at 28i cm⁻¹, is too near zero to tell whether the crystal would distort.", "The remaining notes are on the crystal's structure and ground state.", "The crystal lies 38 meV per atom above another structure of this formula, one from our own calculations in space group P3_121."]}, "run_times": {"this_property": ["r²SCAN DFPT Γ-point phonons, permittivity and Born charges with their ground state (8 atoms, 4×4×4 k-mesh, further k-points of its own for the field's response): 14 s on 16 vCPUs (AMD EPYC).", "r²SCAN DFPT Γ-point phonons with their ground state (8 atoms, 300 k-points): 19 s on 16 vCPUs (AMD EPYC).", "Together these used 8.8 vCPU-minutes."]}}